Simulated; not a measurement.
{"formula": "WNiRhPt", "space_group": "I-4m2", "property": "Bader charges", "method": {"name": "r²SCAN, with Bader's analysis of the density", "program": "our DFT code", "known_error": "In our tests on over 100 crystals, our DFT code's and VASP's mean charges of an element differed by 0.01 e in the median, and by about 0.3 e at most, in perchlorates, where our DFT code's match a calculation with all the electrons."}, "notes": ["A Bader charge is not an oxidation state: in a salt it's usually smaller, and in an alloy it also counts how the atoms share the space.", "Our own script averages the atoms' charges, and gives any maximum of the density on a bond between two like atoms of a non-metal or metalloid to those atoms.", "Electrons between the atoms, as in an electride, count as an atom's unless the density has a maximum there.", "The values leave out spin–orbit coupling."], "values": {"mean_charges_e": {"W": 1.18, "Ni": 0.01, "Rh": -0.36, "Pt": -0.82}, "mean_basin_volumes_Å3": {"W": 13.1, "Ni": 10.6, "Rh": 14.4, "Pt": 16.7}}, "structure": {"cell": {"a": 3.809, "c": 7.551}, "sites": [["W", "2a", 0, 0, 0], ["Ni", "2b", 0, 0, 0.5], ["Rh", "2c", 0, 0.5, 0.25], ["Pt", "2d", 0, 0.5, 0.75]], "relaxed_in": "r²SCAN", "starting_structure": "a calculated one from the Alexandria database"}, "ground_state": {"method": "r²SCAN", "program": "our DFT code", "energy_above_hull_meV_per_atom": 0, "magnetic_order": "none"}, "run_times": {"this_property": ["Our DFT code, r²SCAN single point with Bader charges (4 atoms, 3,888 k-points): 42 s on 4 vCPUs (AMD EPYC)."]}}